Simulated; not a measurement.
{"formula": "Mn2Se2S", "space_group": "R-3m", "property": "band gap", "method": {"name": "HSE06, without phonons or spin–orbit coupling", "program": "dft", "known_error": "In our tests HSE06 and r²SCAN disagreed on which magnets are half-metals, as on Co₂MnSi and Co₂FeSi, and we have no test of one spin's gap against measurement."}, "notes": ["HSE06 exaggerates a metal's splitting of the spins, and can make a half-metal of one that really has no such gap, or no moments.", "The calculation keeps the crystal's symmetry, so it could miss a gap that needs orbitals or charges to order, or atoms to pair.", "The remaining notes are on the crystal's structure and ground state.", "Without a U, r²SCAN+rVV10 can turn an insulating sulfide or selenide with moments into a metal, as r²SCAN did GaV₄S₈ in our tests, though most such metals had no gap in HSE06 either.", "r²SCAN+rVV10 can give a metal moments that are too large, or that the real one lacks, and can choose the wrong order.", "r²SCAN's large moments on Mn made several metals' volumes over 5% too large in our tests."], "caution": "The crystal's structure or ground state is in some doubt; see the notes after the results.", "structure": {"cell": {"a": 3.576, "c": 26.715}, "sites": [["Mn", "6c", 0, 0, 0.3912], ["Se", "6c", 0, 0, 0.2235], ["S", "3a", 0, 0, 0]], "relaxed_in": "r²SCAN+rVV10", "starting_structure": "a calculated one from the Alexandria database"}, "values": {"band_gap_eV": 0.0, "gap_of_one_spin_eV": 2.11}, "ground_state": {"method": "r²SCAN+rVV10", "program": "dft", "energy_above_hull_meV_per_atom": 55, "band_gap_eV": 0.0, "magnetic_order": "ferromagnetic"}, "notes_on_the_results": {"notes": ["It is a half-metal in HSE06: the minority spin has a gap of 2.11 eV, with the Fermi level about 0.9 eV above the gap's lower edge.", "In r²SCAN+rVV10 it is a half-metal too.", "The remaining notes are on the crystal's structure and ground state.", "The Mn ions lie on a symmetry axis and, by a rough count from the net moment, may have their d level partly filled, and no run started from a Jahn–Teller distortion that alternates from ion to ion. So r²SCAN+rVV10 could have missed a gap that needs such a distortion, or an order of the orbitals or charges."]}, "run_times": {"this_property": ["HSE06 single point with band energies, 2 runs (5 atoms, 169 k-points, bands at 9 k-points, spin-polarised): 25 to 41 s each on 16 vCPUs (AMD EPYC).", "PBEsol+U single point, 2 runs (5 atoms, 32 k-points, spin-polarised): 5 s each on 4 vCPUs (AMD EPYC).", "PBEsol+U search for the lowest filling of the orbitals (5 atoms, 32 k-points, spin-polarised, light settings): 3 s on 4 vCPUs (AMD EPYC).", "Together these used 18 vCPU-minutes."]}}